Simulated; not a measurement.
{"formula": "YMgCuP2", "space_group": "P3m1", "property": "surface energy and band edges", "of": {"face": "(1 0 -1 2)", "terminations": ["P, with YCu at 0.34 Å beneath it as cut", "P, with Mg at 0.12 Å beneath it as cut"]}, "method": {"name": "r²SCAN on a slab, with HSE06 for the band edges that are marked so", "program": "dft", "known_error": "In our tests on ten faces, ionisation energies were on average 0.4 eV off in HSE06 and 0.8 in r²SCAN, and up to 1.1 and 1.7 too low (MgO), and seven faces' affinities 0.3 and 0.4 eV off on average, and up to 0.9 and 1.2; the surface energy is untested."}, "notes": ["The slab's two sides differ, so its energy and stress are their means, and any pair of numbers is in the order of the terminations.", "The slab is bare and stoichiometric. A learned potential (PET-OMat) chose its cut and starting positions, from which r²SCAN relaxed it, with its middle held. A reconstruction may have been missed."], "caution": "The crystal's structure or ground state is in some doubt; see the notes after the results.", "structure": {"cell": {"a": 4.022, "c": 6.752}, "sites": [["Y", "1a", 0, 0, 0], ["Mg", "1b", "1/3", "2/3", 0.3996], ["Cu", "1c", "2/3", "1/3", 0.6759], ["P", "1b", "1/3", "2/3", 0.767], ["P", "1c", "2/3", "1/3", 0.2575]], "relaxed_in": "r²SCAN", "starting_structure": "a calculated one, made by putting other elements into a structure from the Materials Project or the Crystallography Open Database and relaxing it with the learned potential PET-OMat", "slab": {"atoms": 45, "thickness_A": 21.8, "surface_cell": {"a": 4.02, "b": 9.7, "gamma": 90.0}}}, "values": {"mean_surface_energy_J_per_m2": 0.83, "ionisation_energy_eV": [4.02, 3.75], "electron_affinity_eV": [3.63, 3.36], "ionisation_energy_hse06_eV": [4.35, 3.97], "electron_affinity_hse06_eV": [3.58, 3.21], "mean_tensile_surface_stress_averaged_over_directions_N_per_m": 0.6, "outer_atoms_move_out_from_slab_middle_A": [{"P": -0.06}, {"P": 0.04}]}, "ground_state": {"method": "r²SCAN", "program": "dft", "energy_above_hull_meV_per_atom": 0, "magnetic_order": "none"}, "notes_on_the_results": {"notes": ["The cut breaks 5.1 Cu–P (2.40 to 2.83 Å), 5.1 Mg–P (2.48 to 2.51 Å) and 5.1 Y–P (2.80 to 2.90 Å) bonds per nm², besides 5.1 Mg–Cu (2.98 Å) and 5.1 Y–Cu (3.19 Å) contacts, for the two new faces together.", "The remaining notes are on the crystal's structure and ground state.", "In r²SCAN, a gap as narrow as this crystal's is often half the real one, or less."]}, "run_times": {"this_property": ["The learned potential PET-OMat, first guess at the structure, which DFT may not use (5 atoms): 9 s on 4 vCPUs (AMD EPYC).", "The learned potential PET-OMat, screening and relaxations of candidate slabs, 5 runs (at most 128 atoms): from 29 s (1 face) to 3.3 min (12 faces) on 16 vCPUs, summing to 6.8 min.", "r²SCAN single point, 14 runs: from 10 s (15 atoms, 196 k-points, cell with vacuum) to 5.0 min (100 atoms, 28 k-points, cell with vacuum) on 16 vCPUs (AMD EPYC), summing to 18 min.", "r²SCAN single point, 11 runs: from 7 s (5 atoms, 245 k-points) to 99 s (5 atoms, 2,058 k-points) on 4 vCPUs (AMD EPYC), summing to 6.2 min.", "r²SCAN relaxation in a fixed cell, 2 runs (18 k-points, cell with vacuum): 20 s (30 atoms, 4 steps) and 49 s (45 atoms, 5 steps) on 16 vCPUs (AMD EPYC).", "r²SCAN single point with band energies (45 atoms, 21 k-points, bands at 21 k-points, cell with vacuum): 60 s on 16 vCPUs (AMD EPYC).", "r²SCAN single point with band energies, 2 runs (5 atoms, bands at 1 k-point): 6 s (243 k-points) and 7 s (196 k-points) on 4 vCPUs (AMD EPYC).", "HSE06 single point with band energies (5 atoms, 196 k-points, bands at 2 k-points): 18 s on 16 vCPUs (AMD EPYC).", "HSE06 single point (30 atoms, 8 k-points, cell with vacuum): 86 s on 16 vCPUs (AMD EPYC).", "Together these used 8.0 vCPU-hours.", "These runs were for 6 cuts of its faces together."]}}